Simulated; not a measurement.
{"formula": "C12H8B2I2", "space_group": "C2/m", "property": "spin–orbit splittings at the band edges", "method": {"name": "r²SCAN with spin–orbit coupling", "program": "dft", "known_error": "In our tests on 11 semiconductors with no atom heavier than tellurium, r²SCAN's split-off energies were typically 5% under the measured ones (in Carrier and Wei, arXiv:cond-mat/0403409), while its gaps are usually too narrow, and its spin splittings have had only one test against measurement (Sakano et al., arXiv:1205.3005)."}, "notes": ["The bands, and so the gap, were made self-consistent with spin–orbit coupling, with no atom moved.", "The crystal has an inversion, which with time reversal keeps every level twofold, so no band's spins are split.", "Coordinates of k are in the reciprocal axes of the conventional cell.", "The remaining notes are on the crystal's structure and ground state.", "With spin–orbit coupling a gap in r²SCAN+rVV10 is usually too narrow, so it needn't be nearer the real one than the gap without."], "caution": "The crystal's structure or ground state is in some doubt; see the notes after the results.", "structure": {"cell": {"a": 10.044, "b": 14.305, "c": 4.149, "beta": 93.05}, "sites": [["C", "8j", 0.0573, 0.2348, 0.4134], ["C", "8j", 0.0601, 0.4049, 0.4152], ["C", "8j", 0.1151, 0.3191, 0.331], ["H", "8j", 0.1017, 0.1692, 0.3435], ["H", "8j", 0.2048, 0.3182, 0.1965], ["B", "4i", 0.3761, 0, 0.6629], ["I", "4i", 0.185, 0, 0.8866]], "relaxed_in": "r²SCAN+rVV10", "starting_structure": "a measured one from the Crystallography Open Database"}, "values": {"r²SCAN_gap_without_the_coupling_eV": 1.8, "r²SCAN_gap_with_the_coupling_eV": 1.67, "valence_top_at": "zone-boundary point k = (0, 1, 0)", "conduction_bottom_at": "Γ", "valence_spin_splitting_meV": 0, "valence_spin_splitting_coefficient_α_eV_Å": 0, "conduction_spin_splitting_meV": 0, "conduction_spin_splitting_coefficient_α_eV_Å": 0}, "ground_state": {"method": "r²SCAN+rVV10", "program": "dft", "energy_above_hull_meV_per_atom": 131, "magnetic_order": "none"}, "notes_on_the_results": {"notes": ["Without the coupling, neither edge is a threefold level that lies clear of the other bands, so no split-off energy is given.", "The remaining notes are on the crystal's structure and ground state.", "Its volume ends 6% smaller than in the measured structure from which it began. The calculation leaves out thermal and zero-point expansion.", "In our tests on crystals of molecules, so narrow a gap in r²SCAN+rVV10 was typically 25 to 40% narrower than HSE06's, which may itself be too narrow."]}, "run_times": {"this_property": ["r²SCAN single point (24 atoms, 45 k-points): 9 s on 4 vCPUs (AMD EPYC).", "r²SCAN single point (24 atoms, 144 k-points): 6 s on 16 vCPUs (AMD EPYC).", "r²SCAN single point with band energies, 2 runs (24 atoms, 45 k-points): 6 s (bands at 15 k-points) and 8 s (bands at 70 k-points) on 16 vCPUs.", "r²SCAN single point with band energies (24 atoms, 45 k-points, bands at 11 k-points): 13 s on 4 vCPUs (AMD EPYC).", "r²SCAN+SOC single point with band energies (24 atoms, 45 k-points, with a search for the band edges over many further k-points): 14 s on 16 vCPUs (AMD EPYC).", "Together these used 11 vCPU-minutes."]}}